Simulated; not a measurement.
{"material": "amorphous SiO₂/largely crystalline HfO₂ with an oxide layer of 50% Mg and 50% V, at 3.6×10¹⁴ cations/cm²", "family": "thinner and thicker dipole layers between amorphous silica and largely crystalline hafnia", "design": {"dopant": "V", "codopant": "Mg", "share": 50, "cations": 4}, "added_cations_1e14_per_cm2": {"Mg": 1.81, "V": 1.81}, "method": "Learned potentials made this structure. NEP89 quenched the two films, and PET-MAD relaxed them, and then, with every mass set to 25 u, melted the middle of the stack at 5000 K, held it at 3200 K for 4.5 ps, cooled it to 1400 K in 9 ps and then to 100 K, and relaxed it. r²SCAN at 500 eV (PAW, Γ point, dipole correction) then relaxed it for up to 12 steps, towards 0.12 eV/Å. Atoms tagged 0 stayed where the potentials put them, and those tagged 2 moved as one body. The undoped stacks' and crystalline oxides' values were calculated beforehand in the DFT code, with the same PAW files. A threshold shift is the vacuum step of a blank, which is the same stack with a layer of HfO₂, less this stack's. The blank's layer has as many cations as this one. What HSE06 adds to the blank is taken from a blank with eight. No cell was tested for whether bonds still join the silica to the hafnia.", "check_against_measurements": "At this dose the method failed its check. With La, Al and Y, mean shifts from the blank were 0.165 V off, where predicting no shift gives 0.166, though the three came out in the measured order. From the stack with no layer, which wasn't the check's zero, they were 0.05 V off. The measured values were interpolated or scaled from other doses, and the other elements and quantities are unchecked at this one. Measured with Mg alone, in other stacks: −0.2 V (Ritzenthaler et al., ICICDT 2015) and −0.5 V (Sato et al., VLSI Symposium 2008), both at unknown doses. No measured shift was compared for V.", "limits": "There is no silicon channel, gate metal or fixed charge, and the layer was put at the interface by hand. The potentials have no explicit long-range electrostatics. PET-MAD's energies favour large dipoles more than r²SCAN's do, so it probably exaggerates differences between layers. The slab's free faces can set its gap. The melt's height is fixed by an assumed volume for each oxide, which the added thickness mostly repeats.", "note": "This is one small glass. Its step scatters from glass to glass by 0.6 to 1.2 V, depending on the layer, so only the mean of many is a prediction. A state's shares are as the DFT code divides it among the atoms, and another division would give other shares.", "zero_of_the_shifts": "The blank only adds HfO₂ to HfO₂, which should shift nothing, yet its vacuum step lies 0.21 ± 0.05 V from that of the stack with no layer, for an unknown cause. So the zero of these shifts is unsure by about that much, and those from the blank were mostly more negative than the measured ones. This layer's mean shift is negative from the blank and positive from the stack with no layer, so the calculation doesn't show which way it moves a threshold.", "threshold_shift_of_all_cells_V": {"mean": -0.188, "standard_error": 0.069, "cells": 125, "mean_from_the_stack_with_no_layer": 0.022}, "r2SCAN": {"vacuum_step_hafnia_less_silica_eV": -3.752, "slab_gap_eV": 0.559, "highest_filled_state_shares": {"O": 0.94, "Si": 0.04, "Hf": 0.0, "V": 0.01, "Mg": 0.02}, "lowest_empty_state_shares": {"O": 0.28, "Si": 0.0, "Hf": 0.05, "V": 0.67, "Mg": 0.0}, "threshold_shift_V": 1.965, "largest_force_left_eV_per_angstrom": 0.108, "dopants": {"Mg": {"effective_coordination_number": 3.82, "oxygen_bond_angstrom": 1.965, "share_of_its_oxygens_on_Si": 0.44, "share_of_its_oxygens_on_Hf": 0.56}, "V": {"effective_coordination_number": 3.86, "oxygen_bond_angstrom": 1.702, "share_of_its_oxygens_on_Si": 0.25, "share_of_its_oxygens_on_Hf": 0.62}}, "Si_O_Si_bridges": 43, "oxygens_on_one_Si": 10, "O_O_bonds": 0}, "structure_from_the_learned_potentials": {"cell_angstrom": [10.5, 10.5, 28.0], "elements": "O O O O O Si Si O Si Si Si Si O O O O O O Si O O O Si O Si Si O Si Si O O O O O O Si O O O O Si O O O O Si Si Si O O O Si Si Si O O O O O O O Si O O O Si O O Si Si O O Hf O O O Hf Hf O O O O Hf O O Hf O O Hf O Hf O O O Hf O O O O O Hf Hf O O O O O O O Hf O O O O O O O Hf Hf Hf Hf O O O O O Hf O O Hf Hf O O Hf Hf O O Hf Hf O Hf Hf O O V O O O O V Mg O O Mg O", "tags": "00011101110100101100001110110011101000110001010010101100001001111000111112211211212111211122221112222112222221121112112221112222221211211211122111111111111", "positions_angstrom": [[0.65, 7.372, 8.68], [7.923, 1.244, 8.908], [8.606, 9.774, 5.895], [2.472, 5.629, 13.794], [3.527, 7.393, 10.431], [7.401, 7.112, 10.04], [7.054, 9.508, 6.338], [6.22, 8.068, 10.308], [8.092, 2.822, 9.284], [7.128, 4.488, 14.045], [3.577, 5.791, 7.27], [5.27, 8.48, 13.666], [9.646, 9.429, 8.203], [1.666, 3.479, 5.343], [8.941, 7.657, 10.216], [0.365, 2.667, 7.441], [0.357, 3.688, 14.998], [4.375, 9.03, 12.396], [6.63, 6.561, 7.073], [2.725, 1.775, 6.965], [2.504, 6.864, 6.671], [7.392, 6.573, 8.518], [10.253, 2.356, 11.484], [0.268, 9.382, 10.481], [6.234, 4.593, 11.13], [6.426, 0.661, 8.646], [5.503, 0.563, 9.916], [10.192, 4.285, 13.608], [10.016, 9.482, 6.635], [9.395, 3.806, 5.571], [9.454, 2.905, 10.195], [7.293, 5.813, 11.047], [8.863, 8.859, 18.129], [0.58, 0.2, 6.452], [6.204, 4.176, 12.731], [1.262, 1.297, 7.455], [8.175, 3.65, 7.884], [7.003, 2.709, 5.644], [6.853, 3.414, 10.191], [4.702, 4.989, 10.669], [0.353, 3.848, 6.295], [1.536, 0.612, 8.883], [5.041, 6.431, 7.362], [0.978, 1.369, 11.206], [3.737, 4.37, 6.524], [3.549, 6.395, 14.713], [5.783, 1.675, 5.954], [3.136, 2.977, 5.959], [7.713, 10.434, 11.346], [4.432, 2.27, 5.226], [9.34, 1.603, 12.582], [7.929, 3.869, 6.297], [3.33, 5.786, 10.242], [1.348, 0.067, 10.357], [6.676, 9.743, 7.911], [6.801, 7.912, 6.168], [5.627, 1.62, 7.588], [6.175, 0.134, 5.512], [6.428, 3.646, 15.326], [0.434, 5.36, 6.911], [0.163, 8.031, 6.218], [10.085, 8.414, 9.386], [2.698, 9.896, 10.888], [7.42, 6.038, 14.36], [7.541, 8.673, 15.698], [0.928, 6.899, 7.124], [2.892, 5.455, 8.702], [7.207, 5.324, 6.186], [3.083, 8.486, 11.529], [1.558, 6.194, 12.587], [2.046, 5.455, 11.219], [4.776, 6.948, 13.827], [8.471, 0.251, 18.56], [1.547, 0.136, 20.761], [10.292, 8.241, 22.771], [5.142, 7.06, 17.396], [8.467, 7.74, 14.133], [3.294, 1.553, 21.244], [5.052, 9.458, 14.939], [10.179, 3.993, 18.509], [6.796, 0.183, 22.715], [1.184, 1.233, 16.741], [10.292, 6.801, 21.247], [2.994, 7.663, 15.539], [5.356, 1.449, 16.704], [8.64, 5.189, 18.72], [5.043, 7.916, 20.957], [6.399, 9.701, 17.88], [10.287, 7.635, 17.183], [0.02, 5.868, 13.166], [5.044, 9.389, 22.346], [8.555, 5.387, 20.761], [3.294, 0.184, 22.717], [8.541, 7.913, 20.959], [4.487, 3.374, 15.972], [3.218, 1.445, 19.113], [10.08, 7.751, 15.301], [6.79, 8.242, 22.774], [5.043, 2.667, 20.954], [6.795, 5.432, 22.716], [5.044, 4.139, 22.344], [1.331, 5.082, 18.664], [10.292, 0.99, 19.072], [10.297, 5.432, 22.721], [3.294, 5.434, 22.719], [3.295, 8.243, 22.771], [8.555, 0.136, 20.761], [1.546, 5.386, 20.762], [10.296, 0.181, 22.719], [1.627, 0.28, 18.51], [8.548, 6.422, 17.139], [8.544, 2.664, 20.959], [3.273, 6.308, 19.046], [6.788, 8.555, 13.156], [9.305, 9.368, 13.251], [1.543, 7.914, 20.96], [6.904, 6.637, 19.192], [3.078, 7.765, 17.469], [3.292, 6.804, 21.246], [6.791, 6.803, 21.247], [1.544, 9.389, 22.346], [4.082, 5.235, 15.682], [2.897, 2.48, 15.058], [4.543, 3.738, 17.883], [5.049, 0.14, 20.76], [10.296, 2.992, 22.768], [8.544, 9.388, 22.346], [6.792, 2.993, 22.77], [1.547, 2.664, 20.957], [1.546, 4.138, 22.346], [7.047, 7.834, 17.479], [3.296, 2.992, 22.77], [8.111, 1.076, 16.793], [5.218, 5.408, 18.649], [6.793, 1.554, 21.245], [10.328, 6.525, 19.15], [1.252, 8.933, 17.83], [8.547, 4.138, 22.345], [4.976, 0.541, 18.571], [6.81, 1.438, 19.131], [6.58, 0.021, 15.664], [10.295, 1.551, 21.244], [5.045, 5.389, 20.76], [6.98, 4.239, 18.283], [8.34, 0.206, 12.796], [1.437, 6.394, 17.201], [8.639, 3.936, 13.776], [2.043, 3.713, 17.217], [0.378, 3.56, 12.354], [1.488, 2.742, 15.973], [5.892, 9.691, 11.103], [1.901, 7.788, 12.435], [3.612, 9.608, 18.155], [7.032, 2.649, 17.214], [7.143, 0.785, 13.99]]}, "structure_after_r2SCAN": {"cell_angstrom": [10.5, 10.5, 28.0], "elements": "O O O O O Si Si O Si Si Si Si O O O O O O Si O O O Si O Si Si O Si Si O O O O O O Si O O O O Si O O O O Si Si Si O O O Si Si Si O O O O O O O Si O O O Si O O Si Si O O Hf O O O Hf Hf O O O O Hf O O Hf O O Hf O Hf O O O Hf O O O O O Hf Hf O O O O O O O Hf O O O O O O O Hf Hf Hf Hf O O O O O Hf O O Hf Hf O O Hf Hf O O Hf Hf O Hf Hf O O V O O O O V Mg O O Mg O", "tags": "00011101110100101100001110110011101000110001010010101100001001111000111112211211212111211122221112222112222221121112112221112222221211211211122111111111111", "positions_angstrom": [[0.65, 7.372, 8.68], [7.923, 1.244, 8.908], [8.606, 9.774, 5.895], [2.642, 5.649, 13.87], [3.605, 7.367, 10.433], [7.452, 7.084, 10.046], [7.054, 9.508, 6.338], [6.278, 8.019, 10.412], [8.136, 2.809, 9.274], [7.287, 4.481, 14.067], [3.577, 5.791, 7.27], [5.398, 8.511, 13.685], [9.646, 9.429, 8.203], [1.666, 3.479, 5.343], [8.974, 7.665, 10.221], [0.365, 2.667, 7.441], [0.559, 3.605, 14.99], [4.486, 9.019, 12.41], [6.63, 6.561, 7.073], [2.725, 1.775, 6.965], [2.504, 6.864, 6.671], [7.392, 6.573, 8.518], [10.334, 2.321, 11.443], [0.335, 9.358, 10.483], [6.328, 4.579, 11.145], [6.426, 0.661, 8.646], [5.529, 0.58, 9.932], [10.346, 4.233, 13.619], [10.016, 9.482, 6.635], [9.395, 3.806, 5.571], [9.53, 2.861, 10.16], [7.404, 5.776, 11.045], [9.085, 8.839, 18.2], [0.58, 0.2, 6.452], [6.339, 4.194, 12.77], [1.262, 1.297, 7.455], [8.175, 3.65, 7.884], [7.003, 2.709, 5.644], [6.93, 3.377, 10.236], [4.798, 4.98, 10.669], [0.353, 3.848, 6.295], [1.536, 0.612, 8.883], [5.041, 6.431, 7.362], [1.066, 1.325, 11.234], [3.737, 4.37, 6.524], [3.735, 6.397, 14.776], [5.783, 1.675, 5.954], [3.136, 2.977, 5.959], [7.776, 10.371, 11.363], [4.432, 2.27, 5.226], [9.401, 1.566, 12.538], [7.929, 3.869, 6.297], [3.414, 5.757, 10.233], [1.424, 0.035, 10.35], [6.676, 9.743, 7.911], [6.801, 7.912, 6.168], [5.627, 1.62, 7.588], [6.175, 0.134, 5.512], [6.603, 3.635, 15.363], [0.434, 5.36, 6.911], [0.163, 8.031, 6.218], [10.109, 8.422, 9.381], [2.786, 9.863, 10.868], [7.592, 6.023, 14.428], [7.683, 8.645, 15.774], [0.928, 6.899, 7.124], [2.892, 5.455, 8.702], [7.207, 5.324, 6.186], [3.19, 8.467, 11.529], [1.725, 6.175, 12.642], [2.189, 5.415, 11.287], [4.942, 6.974, 13.888], [8.684, 0.23, 18.628], [1.782, 0.089, 20.856], [10.526, 8.194, 22.866], [5.366, 7.031, 17.497], [8.621, 7.74, 14.173], [3.529, 1.505, 21.34], [5.192, 9.501, 14.96], [10.418, 3.989, 18.567], [7.03, 0.135, 22.811], [1.424, 1.217, 16.811], [10.527, 6.754, 21.343], [3.204, 7.653, 15.647], [5.572, 1.436, 16.792], [8.876, 5.173, 18.803], [5.277, 7.868, 21.053], [6.621, 9.668, 18.02], [10.514, 7.631, 17.242], [0.198, 5.822, 13.24], [5.278, 9.342, 22.441], [8.789, 5.34, 20.857], [3.528, 0.136, 22.813], [8.775, 7.866, 21.055], [4.681, 3.376, 16.041], [3.445, 1.429, 19.217], [10.218, 7.799, 15.382], [7.024, 8.194, 22.869], [5.278, 2.62, 21.049], [7.03, 5.384, 22.812], [5.278, 4.091, 22.44], [1.568, 5.071, 18.733], [10.518, 0.961, 19.165], [10.531, 5.385, 22.816], [3.528, 5.386, 22.814], [3.529, 8.196, 22.867], [8.789, 0.088, 20.857], [1.78, 5.338, 20.857], [10.53, 0.134, 22.814], [1.859, 0.27, 18.573], [8.788, 6.406, 17.233], [8.779, 2.617, 21.054], [3.496, 6.292, 19.15], [6.942, 8.573, 13.25], [9.448, 9.344, 13.256], [1.778, 7.867, 21.056], [7.142, 6.607, 19.287], [3.305, 7.756, 17.564], [3.527, 6.756, 21.342], [7.026, 6.755, 21.343], [1.779, 9.341, 22.442], [4.289, 5.229, 15.727], [3.126, 2.46, 15.11], [4.755, 3.748, 17.962], [5.283, 0.092, 20.856], [10.53, 2.944, 22.864], [8.779, 9.34, 22.442], [7.027, 2.946, 22.866], [1.781, 2.617, 21.052], [1.781, 4.09, 22.441], [7.277, 7.818, 17.555], [3.531, 2.945, 22.866], [8.321, 1.027, 16.867], [5.454, 5.387, 18.736], [7.028, 1.507, 21.341], [10.565, 6.501, 19.249], [1.477, 8.921, 17.919], [8.782, 4.09, 22.441], [5.209, 0.538, 18.644], [7.041, 1.42, 19.232], [6.751, -0.009, 15.698], [10.53, 1.504, 21.34], [5.28, 5.341, 20.855], [7.223, 4.216, 18.339], [8.443, 0.157, 12.791], [1.657, 6.381, 17.281], [8.795, 3.908, 13.84], [2.251, 3.723, 17.224], [0.451, 3.525, 12.323], [1.704, 2.714, 15.998], [5.937, 9.692, 11.056], [2.044, 7.77, 12.48], [3.835, 9.613, 18.224], [7.266, 2.644, 17.22], [7.321, 0.768, 14.054]]}, "run_times": ["melt and quench of 2 cells with the learned potential PET-MAD, 64 runs (155 atoms): 1,816 to 5,618 s each on 4 vCPUs (AMD EPYC, Intel Xeon).", "r²SCAN relaxation, 128 runs (155 atoms): 90 to 798 s each on 16 vCPUs (AMD EPYC, Intel Xeon).", "HSE06 single point, 4 runs (155 atoms): 434 to 780 s each on 16 vCPUs (AMD EPYC)."]}